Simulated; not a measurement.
{"formula": "LaNbO4", "space_group": "C2/c", "property": "point defect", "of": {"defect": "Cl on O's site", "site": ["O", "8f", 0.2386, 0.4665, 0.179]}, "method": {"name": "HSE06 supercell at one k-point, with the atoms held where r²SCAN left them after a search in PBEsol, and corrected for its size", "program": "VASP 6.6.1, with our DFT code for the band gap and the permittivities, and pydefect 0.10.1 for the correction", "known_error": "Twenty donors' levels were 0.13 eV from measured ones on average, but the eight deeper than 0.1 eV were 0.3 off and the worst 1.2."}, "notes": ["Charges from +1 to −1 were calculated, in a supercell of 60 atoms whose images lie 10.3 Å apart. There, at one mean-value k-point, away from Γ, VASP relaxed nine defect structures with PBEsol, and then, with r²SCAN, the best at each charge that the defect held. A relaxation stops, often at its first step in the second functional, once it is predicted to gain under 4 meV more in the first or 8 meV in the second, and that gain is counted. One that runs out of steps may have up to 50 meV left. The size correction (after Kumagai and Oba) uses a static permittivity of 14 to 41 by axis. Of two sites it is on the one that is lowest at a charge of +1, by 0.03 eV in PBEsol. Its other charges were started only there, and on another site its levels may differ.", "Only the nearest neighbours are listed, so longer bonds may be left out.", "In such a compound of Nb, HSE06's gap may be too wide as well as too narrow, and the levels' depths err with it.", "The remaining notes are on the crystal's structure and ground state.", "In a wide-gap oxide of Ti, V, Nb, Ta, Mo or W, the gap in r²SCAN is typically 0 to 15% below the measured edge of absorption, by our tests."], "structure": {"cell": {"a": 7.401, "b": 11.563, "c": 5.241, "beta": 131.53}, "sites": [["La", "4e", 0, 0.1287, 0.25], ["Nb", "4e", 0, 0.6069, 0.25], ["O", "8f", 0.1497, 0.2949, 0.6602], ["O", "8f", 0.2386, 0.4665, 0.179]], "relaxed_in": "r²SCAN", "starting_structure": "a measured one from the Crystallography Open Database"}, "values": {"host_band_gap_eV": 5.37, "stable_charges": [1, 0], "further_charges_may_be_stable": true, "transition_levels": [{"charges": "+1/0", "above_valence_band_eV": 3.98, "below_conduction_band_eV": 1.38}]}, "ground_state": {"method": "r²SCAN", "program": "our DFT code", "energy_above_hull_meV_per_atom": 0, "magnetic_order": "none"}, "notes_on_the_results": {"notes": ["VASP then ran HSE06 on four of the defect's structures and on the perfect cell, with the atoms held. Those are the states that were stable in r²SCAN or might become so, and the hybrid hasn't tested any other charge. The valence-band top is the perfect cell's highest level, moved by r²SCAN's step from its k-point to the true top, and the gap of 5.4 eV is HSE06's by our DFT code.", "As the Fermi level rises through the gap, the defect's charge goes from +1 to 0. (+1/0) lies 3.98 eV above the valence-band top and 1.38 eV below the conduction-band bottom. No negative state was found to be stable in the gap (but no starting structure put a second electron into the first one's distortion).", "Counting from the valence-band top, the study from r²SCAN's energies, in the same gap, has (+1/0) at 3.82 eV. That study's energy at a charge of 0 isn't plain r²SCAN's, whose self-interaction tends to spread a carrier. The trapped electron's energy is taken from its orbital, as calculated in the same structure without that carrier.", "At a charge of +1, it has 2 Nb at 2.52 to 2.87 Å, 2 La at 2.78 to 2.81 Å and 7 O at 2.82 to 3.04 Å, where O had 2 Nb at 1.91 to 2.60 Å, 2 La at 2.50 to 2.54 Å and 7 O at 2.73 to 3.10 Å, and lies 0.3 Å off the site, and one Nb atom has moved 1.0 Å away from the defect's site. At a charge of 0, with one unpaired electron and 85% of the atoms' spin on one Nb, it has 2 Nb at 2.46 to 2.88 Å, 2 La at 2.79 Å and 5 O at 2.83 to 3.00 Å, where O had 2 Nb at 1.91 to 2.60 Å, 2 La at 2.50 to 2.54 Å and 5 O at 2.73 to 3.10 Å, and lies 0.3 Å off the site, and one Nb atom has moved 0.9 Å away from the defect's site.", "With self-interaction taken out, the study in r²SCAN traps an electron 1.55 eV from the conduction-band bottom, at a charge of 0. Methods can differ by half an eV or more on such a carrier, even on one structure."]}, "run_times": {"this_property": ["Our DFT code, r²SCAN single point (12 atoms, 60 k-points): 9 s on 4 vCPUs (AMD EPYC).", "Our DFT code, HSE06 single point with band energies (12 atoms, 32 k-points, bands at 6 k-points): 83 s on 16 vCPUs (AMD EPYC).", "Our DFT code, r²SCAN single point with band energies (12 atoms, 128 k-points, bands at 4 k-points): 12 s on 4 vCPUs (AMD EPYC).", "Our DFT code, r²SCAN DFPT Γ-point phonons, permittivity and Born charges with their ground state (12 atoms, 60 k-points, further k-points of its own for the field's response): 13 s on 16 vCPUs (AMD EPYC).", "Our DFT code, r²SCAN DFPT Γ-point phonons with their ground state (12 atoms, 224 k-points): 48 s on 16 vCPUs (Intel Xeon).", "pydefect, finite-size charge corrections, 16 runs: 2 to 3 s each on 4 vCPUs (AMD EPYC), summing to 34 s.", "Its runs, timed or not, include those on the perfect crystal, and the semilocal search for the defect's structures."]}}